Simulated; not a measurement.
{"formula": "KNa2YSi6O15", "space_group": "Imma", "property": "elastic stiffness", "method": {"name": "r²SCAN, from the stresses under strains of about 1% with the atoms relaxed, at 0 K", "program": "dft", "known_error": "In our tests of r²SCAN on semiconductors and insulators without moments, the bulk modulus was typically 6% from the measured one (167 crystals), and the shear modulus 4%, mostly too high (57)."}, "notes": ["The constants are the independent ones, in Voigt's notation, with x along a and y in the plane of a and b.", "The first three moduli are a polycrystal's, as Hill's means of Reuss's and Voigt's bounds, and they give the sound speeds and the Debye temperature. The hydrostatic bulk modulus is a single crystal's, in the limit of zero pressure. The minimum conductivity is Cahill's estimate of what vibrations alone would carry in the same solid fully disordered, at high temperature, and isn't the crystal's.", "An elastically stable crystal can still have unstable vibrations.", "The remaining notes are on the crystal's structure and ground state.", "The gap in r²SCAN is typically 20 to 30% too narrow, by our tests."], "values": {"bulk_modulus_GPa": 67.2, "shear_modulus_GPa": 38.4, "young_modulus_GPa": 96.8, "poisson_ratio": 0.26, "elastically_stable": true, "elastic_constants_GPa": {"C11": 146, "C12": 64.7, "C13": 29.1, "C22": 127, "C23": 39.5, "C33": 89.5, "C44": 48.0, "C55": 25.1, "C66": 50.9}, "density_g_per_cm3": 2.84, "hydrostatic_bulk_modulus_GPa": 64.4, "bulk_modulus_bounds_GPa": [64.4, 70.0], "shear_modulus_bounds_GPa": [36.7, 40.1], "universal_anisotropy_index": 0.54, "bulk_over_shear_modulus": 1.75, "young_moduli_along_x_y_z_GPa": [112, 90.3, 76.5], "linear_compressibilities_along_x_y_z_per_TPa": [3.67, 3.35, 8.5], "longitudinal_sound_speed_km_per_s": 6.46, "transverse_sound_speed_km_per_s": 3.68, "mean_sound_speed_km_per_s": 4.09, "debye_temperature_K": 510, "minimum_lattice_thermal_conductivity_W_per_m_K": 1.3}, "structure": {"cell": {"a": 8.567, "b": 14.973, "c": 10.611}, "sites": [["K", "4e", 0, 0.25, 0.1803], ["Na", "8g", 0.25, 0.508, 0.25], ["Y", "4a", 0, 0, 0], ["Si", "8h", 0, 0.15, 0.7154], ["Si", "16j", 0.1722, 0.1456, 0.4686], ["O", "4e", 0, 0.25, 0.7749], ["O", "8h", 0, 0.0724, 0.8163], ["O", "8h", 0, 0.1202, 0.408], ["O", "8i", 0.2043, 0.25, 0.429], ["O", "16j", 0.1526, 0.1391, 0.6218], ["O", "16j", 0.1906, 0.0862, 0.0847]], "relaxed_in": "r²SCAN", "starting_structure": "a calculated one from the Materials Project"}, "ground_state": {"method": "r²SCAN", "program": "dft", "energy_above_hull_meV_per_atom": 0, "magnetic_order": "none"}, "run_times": {"this_property": ["r²SCAN relaxation in a fixed cell for the elastic constants, 7 runs (50 atoms, 32 k-points): from 23 s (3 steps) to 1.9 min (6 steps) on 16 vCPUs, summing to 5.5 min."]}}